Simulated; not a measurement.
{"formula": "CaMnSnBr6", "space_group": "P-31c", "property": "orbital make-up of the electronic states", "method": {"name": "r²SCAN+U+rVV10 (U = 1.7 eV on Mn), with Löwdin's projections of the states", "program": "our DFT code", "known_error": "In our tests on eleven compounds of Cr to Ni, VASP's U, which acts on other orbitals than our DFT code's, gave the d states 1 to 9 points more of the valence edge, in one made the lowest empty state another band's, and moved the d states' centre up by up to 0.4 eV and the anion's p down by up to 0.6 in the five where those were compared, while another choice of orbitals often changes a share by 10 to 60% of itself."}, "notes": ["Our DFT code projects the states on free atoms' orbitals, made orthogonal by Löwdin's method, and our own script averages over energy, so counts and shares are approximate.", "A shell's centre is the mean energy of the middle 80% of its filled states, over all its element's atoms, and its marks are the means around their 10% and 90% points. Its count includes its share of the bonds, so a formally empty shell has one too.", "Energies are from the valence-band top, and states are counted down to −12 eV, or −17 for Sn 5s, Sn 5p and Br 4p. A shell may have gaps between its marks, so its centre is a mean and needn't be a level. Weight in a distant band can pull a mark far out, and the centre too.", "The U lowers the filled states of the shell that it acts on and raises the empty ones, so these figures depend on its size.", "The shares of the highest filled and the lowest empty state are means over any states that are degenerate with them. Those within 0.3 eV can differ, since a flatter band nearby can outweigh that state.", "The rest of the states lies in shells that aren't named, such as most elements' outer s, or in no orbital, as between the atoms. Most metals' empty p shells aren't projected on, so their neighbours' counts and shares take in part of that weight.", "The empty d shell of Ca is projected on for the shares, and not for the counts.", "The d shell of Ca is wide enough to take in part of the neighbours' states, so its weight in the filled states can be too high.", "These states are calculated without spin–orbit coupling, which would split Br 4p and Sn 5p.", "The remaining notes are on the crystal's structure and ground state.", "In our tests on five chlorides and bromides, the gap in r²SCAN with a U was up to 1.5 eV too narrow.", "With spin–orbit coupling a gap in r²SCAN+U+rVV10 is usually too narrow, so it needn't be nearer the real one than the gap without.", "r²SCAN+U+rVV10 can choose the wrong magnetic order, or give one to a crystal that really has none."], "values": {"filled_shells": {"Mn 3d": {"electrons_per_atom": 5.2, "centre_eV": -3.58, "lower_mark_eV": -4.3, "upper_mark_eV": -1.5}, "Sn 5s": {"electrons_per_atom": 2.0, "centre_eV": -4.96, "lower_mark_eV": -7.1, "upper_mark_eV": -0.3}, "Sn 5p": {"electrons_per_atom": 1.4, "centre_eV": null, "lower_mark_eV": null, "upper_mark_eV": -2.0}, "Br 4p": {"electrons_per_atom": 5.6, "centre_eV": -2.21, "lower_mark_eV": -3.8, "upper_mark_eV": -1.0}}, "shares_within_0.3_eV_of_the_valence_band_top_percent": {"Br 4p": 67, "Sn 5s": 21, "Mn 3d": 8, "Ca 3d": 1, "Sn 5p": 1, "the rest": 2}, "shares_within_0.3_eV_of_the_conduction_band_bottom_percent": {"Sn 5p": 52, "Mn 3d": 15, "Br 4p": 8, "Ca 3d": 5, "the rest": 20}, "shares_of_the_highest_filled_state_percent": {"Br 4p": 70, "Sn 5s": 28, "the rest": 2}, "shares_of_the_lowest_empty_state_percent": {"Sn 5p": 52, "Mn 3d": 13, "Br 4p": 6, "Ca 3d": 4, "the rest": 24}}, "structure": {"cell": {"a": 7.085, "c": 12.779}, "sites": [["Ca", "2c", "1/3", "2/3", 0.25], ["Mn", "2d", "2/3", "1/3", 0.25], ["Sn", "2b", 0, 0, 0], ["Br", "12i", 0.0195, 0.3609, 0.6277]], "relaxed_in": "r²SCAN+U+rVV10 (U = 1.7 eV on Mn)", "starting_structure": "a calculated one from the Alexandria database"}, "ground_state": {"method": "r²SCAN+U+rVV10", "program": "our DFT code", "energy_above_hull_meV_per_atom": 37, "magnetic_order": "antiferromagnetic"}, "notes_on_the_results": {"notes": ["Part of Sn 5p lies far down, among the s bands, which pull its lower mark down to −14.4 eV, and can pull its centre too, which comes out at −4.46 eV, so neither is given as a value."]}, "run_times": {"this_property": ["Our DFT code, r²SCAN+U+rVV10 single point with density of states, 2 runs (18 atoms, 48 k-points, 405-point k-mesh for the density of states, spin-polarised): 2.4 to 2.5 min each on 16 vCPUs (Intel Xeon).", "Of these, the runs added for the analysis of the shells (methods run: r²SCAN+U+rVV10) used 40 vCPU-minutes.", "Of these, the runs added for the analysis of the band edges (methods run: r²SCAN+U+rVV10) used 38 vCPU-minutes.", "A calculation may also rest on runs that weren't added for it."]}}